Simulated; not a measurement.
{"formula": "RbHgPuS3", "space_group": "Cmcm", "property": "relaxed structure and formation energy", "method": {"name": "r²SCAN+rVV10", "program": "dft", "known_error": "On compounds of Pa to Cm in our tests, with or without rVV10, it missed over 50 measured formation enthalpies by 0.07 to 0.08 eV per atom and 147 volumes by 2.2% on average."}, "notes": ["A learned potential took the relaxation's first steps, and DFT finished it. No distortion of lower symmetry was looked for, except any that an order of spins or orbitals brings, so the crystal may be unstable against one.", "The values with spin–orbit coupling rest on a further run, with no atom moved and the spins started along c. All the others leave it out. With Pa to Cm we haven't tested the coupling's effect on the formation energy against measurement, and it can differ much between functionals and between programs.", "The hull is built from a list of measured and predicted phases of these elements, in the same method. Most of those were relaxed by a learned potential and then loosely by DFT, which in a few left the potential's cell as it was.", "In our tests the cohesive energies of Th to Cm missed by up to 1 eV per atom.", "The density takes Pu's mass number as 244.", "A label such as S1 counts that element's sites, in the structure's order.", "Our list of phases has no other structure of this formula, so none was compared.", "A partly filled 5f shell has several states in r²SCAN, and a calculation can end in one that is up to 0.1 eV per atom above the lowest, with another gap and another ranking of the magnetic orders.", "The moments on plutonium are the spins alone, without the orbital moment, which opposes the spin and is usually as large or larger. The real moments on plutonium, and their order, may be quite different, or they may vanish. With five 5f electrons plutonium's real moment is about 1 μB at most, and with six it is zero, so a larger spin here doesn't mean a larger real moment.", "Plutonium has no stable isotope, so this crystal is radioactive.", "r²SCAN+rVV10 can choose the wrong magnetic order, or give one to a crystal that really has none."], "caution": "Some of these results are doubtful; see the notes after them.", "structure": {"cell": {"a": 4.182, "b": 14.535, "c": 10.798}, "sites": [["Rb", "4c", 0, 0.2619, 0.25], ["Hg", "4c", 0, 0.5522, 0.25], ["Pu", "4a", 0, 0, 0], ["S", "4c", 0, 0.9383, 0.25], ["S", "8f", 0, 0.3734, 0.545]], "relaxed_in": "r²SCAN+rVV10", "before_relaxation": {"source": "a calculated one from the Alexandria database", "space_group": "Cmcm", "cell": {"a": 4.223, "b": 15.068, "c": 10.777}, "sites": [["Rb", "4c", 0, 0.2662, 0.25], ["Hg", "4c", 0, 0.5538, 0.25], ["Pu", "4a", 0, 0, 0], ["S", "4c", 0, 0.9424, 0.25], ["S", "8f", 0, 0.3789, 0.5401]]}}, "values": {"formation_energy_eV_per_atom": -1.376, "energy_above_hull_meV_per_atom": 14, "cohesive_energy_eV_per_atom": 3.79, "band_gap_eV": 0.63, "gap_is_direct": false, "least_direct_gap_eV": 0.76, "density_g_per_cm3": 6.34, "volume_Å3_per_atom": 27.35, "magnetic_order": "ferromagnetic", "kind_of_order_is_decided_in_this_method": false, "net_moment_μB_per_formula_unit": 5.0, "formation_energy_with_spin_orbit_eV_per_atom": -1.368, "band_gap_with_spin_orbit_eV": 0.62, "dimensions_of_bonding": 3, "is_polar": false, "nearest_neighbours_Å": {"Hg–S": 2.46, "Pu–S": 2.83, "Rb–S": 3.31}, "neighbours": {"Rb": "8 S (2 at 3.31, 2 at 3.57 and 4 at 3.62 Å)", "Hg": "4 S (2 at 2.46 and 2 at 2.67 Å) [HgS₄ tetrahedron, angles 103 to 128°]", "Pu": "6 S (4 at 2.83 and 2 at 2.84 Å) [PuS₆ octahedron, angles 85 to 95°]", "S1": "2 Hg at 2.67 Å, 2 Pu at 2.84 Å and 2 Rb at 3.31 Å", "S2": "1 Hg at 2.46 Å, 2 Pu at 2.83 Å and 3 Rb (1 at 3.57 and 2 at 3.62 Å)"}, "shortest_distances_of_other_pairs_Å": {"Hg–Pu": 3.5, "Rb–Hg": 3.7}, "lowest_mixture_of_other_formulas": [{"formula": "Rb2Hg3S4", "space_group": "Ibam", "share_of_atoms": 0.5, "formation_energy_eV_per_atom": -0.713, "structure_is_by_analogy": true}, {"formula": "Pu2S3", "space_group": "Pnma", "share_of_atoms": 0.278, "formation_energy_eV_per_atom": -2.157, "structure_is_by_analogy": true}, {"formula": "RbPuS2", "space_group": "R-3m", "share_of_atoms": 0.222, "formation_energy_eV_per_atom": -1.953, "structure_is_by_analogy": true}], "energy_above_that_mixture_meV_per_atom": 14}, "notes_on_the_results": {"notes": ["Through its 4 S, Hg shares edges with 4 Pu, and corners with 2 Hg (Hg–S–Hg 103°). Through its 6 S, Pu shares edges with 4 Hg and 2 Pu, and corners with 2 Pu (Pu–S–Pu 143°). That count leaves out Rb.", "The formation energy is relative to bcc Rb, solid Hg, distorted δ-Pu (not its usual form, antiferromagnetic in r²SCAN+rVV10, unlike the real metal) and orthorhombic S₈.", "The magnetic order is undecided, since the lowest states are too close to rank with confidence.", "The band gap is indirect, from Γ to the zone-boundary point k = (0.5, 0.5, 0). Both edges of the gap belong to the majority spin. The least direct gap within one spin lies at the zone-boundary point k = (0.5, 0.5, 0). r²SCAN puts the filled 5f levels of plutonium too high and the empty ones too low, so the real gap may be much wider than r²SCAN's. Here k is in the reciprocal axes of the conventional cell.", "Spin–orbit coupling changes the gap by at most a third, and on average narrows the direct gaps by under a third of the least one, so the bands are taken not to be inverted by it."]}, "run_times": {"relaxation_and_ground_state": ["The learned potential PET-OMat, first guess at the structure, which DFT may not use (12 atoms): 10 s on 4 vCPUs (AMD EPYC).", "r²SCAN+rVV10 single point, 3 runs (12 atoms, 48 k-points, spin-polarised): from 45 s (light settings) to 72 s on 4 vCPUs (Intel Xeon), summing to 2.8 min.", "r²SCAN+rVV10 single point, 11 runs (spin-polarised): from 32 s (12 atoms, 48 k-points, light settings) to 1.7 min (24 atoms, 72 k-points) on 16 vCPUs (Intel Xeon), summing to 9.9 min.", "r²SCAN+rVV10 relaxation (12 atoms, 81 k-points, spin-polarised, 9 steps): 3.2 min on 16 vCPUs (Intel Xeon).", "r²SCAN+rVV10 single point with band energies, 3 runs (12 atoms, spin-polarised): from 28 s (48 k-points, bands at 17 k-points) to 76 s (144 k-points, bands at 99 k-points) on 16 vCPUs (Intel Xeon), summing to 2.6 min.", "r²SCAN+rVV10+SOC single point with band energies, 2 runs (12 atoms, 48 k-points): 5.2 min (bands at 17 k-points) and 12 min (with a search for the band edges over many further k-points) on 16 vCPUs (Intel Xeon).", "Together these used 9.1 vCPU-hours."]}}